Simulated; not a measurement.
{"material": "amorphous Ga₅₇In₄₃ oxide", "nominal_atomic_percent": {"Ga": 22.8, "In": 17.2, "O": 60.0}, "how_its_cells_were_made": "The learned potential PET-MAD-S 1.6 cooled 6 melts of about 100 atoms (starting temperature 3200 to 3700 K) at 71 to 81 K/ps, with its pressure corrected to DFT's, to 45% of their starting temperature, and then to 300 K in a few ps. VASP, in r²SCAN+rVV10 without spin, then relaxed each glass's atoms and volume at 0 K. Springs kept the hot anions from pairing. So fast a quench leaves more disorder than a real glass has, and the composition may really crystallise or unmix.", "cell": "Number 4 of 6. One cell's values scatter about the glass's.", "atoms_in_the_cell": {"Ga": 22, "In": 18, "O": 60}, "structure": {"method": "A learned potential's quench, last relaxed in r²SCAN+rVV10 by our DFT code.", "cubic_cell_side_angstrom": 10.696, "positions_angstrom": {"Ga": [[5.69, 8.75, 10.63], [0.65, 0.61, 9.14], [6.48, 5.55, 10.42], [3.88, 5.03, 1.92], [0.51, 10.55, 1.22], [1.42, 8.58, 5.46], [9.09, 5.1, 2.63], [4.43, 9.11, 7.7], [1.18, 6.04, 0.62], [5.51, 2.88, 2.12], [9.37, 6.42, 6.24], [1.53, 6.12, 7.14], [2.33, 0.76, 6.83], [2.65, 8.7, 10.13], [8.23, 2.01, 6.93], [9.92, 9.27, 7.24], [6.67, 4.82, 5.26], [4.37, 4.91, 7.88], [4.13, 10.24, 4.36], [9.77, 5.55, 9.31], [7.91, 2.45, 4.14], [2.69, 8.19, 2.53]], "In": [[10.45, 0.77, 4.5], [4.4, 6.87, 5.0], [0.28, 3.2, 6.81], [1.28, 5.67, 4.02], [2.42, 3.43, 9.65], [9.11, 2.77, 10.33], [5.99, 2.53, 9.88], [9.76, 8.12, 3.41], [5.25, 1.56, 6.73], [7.41, 9.69, 5.39], [3.37, 0.59, 1.29], [8.01, 0.22, 1.92], [2.91, 2.65, 4.35], [6.58, 7.44, 2.55], [7.72, 10.54, 9.05], [9.07, 8.05, 0.12], [6.85, 7.12, 7.73], [0.63, 3.04, 1.66]], "O": [[2.56, 7.07, 5.83], [1.47, 10.08, 10.29], [6.1, 6.21, 4.08], [1.5, 3.68, 3.37], [4.4, 3.27, 8.78], [8.11, 6.52, 9.59], [3.23, 6.29, 3.09], [2.06, 2.04, 0.52], [4.91, 1.81, 0.75], [8.44, 0.06, 6.92], [7.73, 8.78, 3.59], [0.09, 4.19, 10.15], [10.38, 9.46, 5.12], [7.87, 4.29, 3.84], [1.2, 7.86, 3.68], [0.05, 6.9, 10.14], [2.32, 7.52, 0.82], [1.56, 2.05, 8.28], [6.92, 1.94, 2.65], [10.27, 1.01, 10.56], [0.21, 5.67, 2.15], [5.43, 8.15, 6.44], [9.44, 2.53, 8.18], [9.81, 6.24, 4.46], [8.48, 6.72, 1.89], [7.27, 9.27, 0.76], [6.73, 1.54, 8.16], [2.04, 9.95, 2.21], [5.5, 4.53, 1.06], [4.35, 3.74, 3.22], [2.54, 4.77, 0.65], [3.49, 2.29, 6.24], [9.33, 9.28, 9.08], [8.4, 0.56, 4.02], [5.52, 5.96, 8.86], [4.94, 5.06, 6.14], [9.8, 9.36, 1.65], [0.35, 7.65, 6.82], [7.62, 1.19, 10.67], [7.44, 4.01, 9.96], [3.85, 1.03, 3.33], [3.92, 0.16, 7.79], [7.73, 5.57, 6.58], [1.24, 1.67, 5.53], [8.45, 8.11, 6.62], [4.14, 9.59, 0.26], [2.69, 9.95, 5.54], [6.14, 9.04, 8.84], [0.02, 1.14, 2.49], [2.58, 5.2, 8.35], [9.29, 3.48, 1.7], [4.34, 8.63, 3.44], [1.38, 4.7, 5.88], [3.2, 8.09, 8.55], [6.81, 2.77, 5.74], [10.28, 5.34, 7.57], [5.73, 7.07, 0.69], [9.39, 2.49, 5.46], [0.7, 10.43, 7.52], [5.62, 0.01, 5.34]]}}, "density": {"method": "The volume that VASP's r²SCAN+rVV10 gave after the learned potential's quench.", "known_error": "It was 4% from the measured density (root mean square) in 45 oxide glasses and dense films.", "g_per_cm3": 6.19}, "thermal_conductivity": {"method": "Calculated by the harmonic theory of Allen and Feldman, in r²SCAN+rVV10 without spin, by our plane-wave PAW DFT code. That relaxed the cell's atoms again at its volume, to 0.003 eV/Å, and found its force constants by perturbation theory, at 500 eV and Γ. They were interpolated to 4×4×4 wavevectors, with the long-ranged forces of the Born charges. A mode's diffusivity sums its couplings to the others by the heat flux, and we gave that sum's delta function a Gaussian's standard deviation of 1 meV, which is four spacings of the lower half of the modes. The modes have Bose–Einstein statistics, and the structure is frozen at every temperature. Anharmonicity, the long free paths of sound waves, any electrons' heat and a film's interfaces are left out.", "known_error": "It usually reads low, and it failed its check on films. For about 55 bulk oxide glasses at room temperature, it gave a median 0.8 of the measured value, and 0.65 to 1.1 for eight in ten. About a quarter of those were measured as diffusivities, which we multiplied by our own heat capacities. For 19 oxide and nitride films the median was 0.8 too, but that range was 0.5 to 1.6, and it predicted the changes between one laboratory's films no better than assuming none. In–Zn and In–Ga–Zn oxides read 0.45 to 0.75, and no oxide of Hf or Zr could be checked. Other temperatures are nearly unchecked, and the cold values can be much lower still, as Si₃N₄'s was at 100 K.", "at_300_k_w_per_m_k": 0.89, "along_x_y_and_z_at_300_k_w_per_m_k": [0.851, 0.932, 0.886], "by_temperature_w_per_m_k": {"100 K": 0.499, "150 K": 0.656, "200 K": 0.763, "250 K": 0.838, "300 K": 0.89, "400 K": 0.954, "500 K": 0.989, "600 K": 1.01}}, "dielectric_response": {"method": "Perturbation theory in r²SCAN+rVV10 by our DFT code, on a shifted 2×2×2 mesh, with the ions' part from the harmonic modes at Γ. One soft mode can dominate that part in a cell.", "known_error": "These weren't themselves checked against measurements. In 356 oxide cells both constants were a median 2% above those of a method in VASP, whose static constant erred by about 25% against measured oxides. That one was 1.6 to 1.8 times too high for five of nine films with much La or Zr, and only 0.4 to 0.6 of the four highest measured constants, those of Nb₂O₅, SrTa₂O₆, LaLuO₃ and a bismuth borate.", "electronic_dielectric_constant": 4.05, "static_dielectric_constant": 20.1, "mean_born_charges_e": {"Ga": 3.0, "In": 3.27, "O": -2.08}}, "run_times": ["r²SCAN+rVV10 relaxation, perturbation theory with a field and Allen–Feldman sums in our DFT code (100 atoms): 536 s on 16 vCPUs (AMD EPYC)."]}